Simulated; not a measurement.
{"material": "amorphous Hf₀.₇B₀.₃O₁.₅₉N₀.₁₈ on 4H-SiC", "family": "amorphous insulators on GaN and silicon carbide", "design": {"channel": "4H-SiC", "host": "Hf", "guest": "B", "share": 0.3, "nitrogen": 0.1}, "what": "one cell of amorphous Hf₀.₇B₀.₃O₁.₅₉N₀.₁₈", "formula": "Hf28B12N8O62", "method": "Quenched from the melt with the learned potential PET-MAD, which also gave the vibrations, and relaxed with its cell in r²SCAN (our DFT code). The gap with vibrations is from one snapshot, so its difference from the gap at rest is noisy. A gap is at Γ. It passes over one filled level for every 20 anions, and up to as many empty ones that are spread over fewer than ten atoms. The optical permittivity is from r²SCAN in VASP.", "check_against_measurements": {"summary": "Barriers for holes were compared with 18 photoemission values from three groups, mostly of simple oxides on GaN. A change of insulator within one group's values was 0.63 eV off, against 1.03 eV for predicting no change, but among the metal oxides alone it was hardly better than predicting no change. Barriers for electrons failed the same check (1.6 eV off, no better than no change), and oxynitrides, the interface's own dipole and the other properties are unchecked.", "properties": {"barrier for holes": {"bar": "missed, with an error in a change of 0.63 eV, where 0.5 was allowed and predicting no change gives 1.03", "least_change_taken_as_resolved": "0.65 eV"}}, "failed": {"barrier for electrons": "an error in a change of 1.63 eV, against a bar of 0.50 and 1.60 for predicting no change"}}, "known_limit": "Against 12 measured cases on GaN and SiC, ten of this method's conduction edges were within about 0.8 eV, as often high as low. MgO's was about 3 eV too low, and that of an oxide of Al and Ti 1.5 eV too high. So a change in the barrier for electrons between insulators was no better than predicting none.", "caveats": ["By our own rule, a cell is partly crystallised if its cations' strongest Bragg peak is over half a perfect crystal's. Glassy ones have 0.15 to 0.4 of it, and some lie between.", "The hybrid's gaps of these glasses can miss those of real films by about 2 eV either way. Silica's is 9.9 eV against a measured 8.9 (Afanas'ev and Stesmans, 2000), and MgO's barriers on GaN are 2.3 eV for holes and 0.1 for electrons, against a measured 1.2 and 2.8 (Supardan and colleagues, 2019)."], "quench_ps": 13.8, "partly_crystallised": false, "density_g_cm3": 7.565, "optical_permittivity_zz": 3.83, "gap_ev": {"r2scan": 4.44, "hse06": 5.46, "dielectric_dependent_pbe0": 6.318, "dielectric_dependent_pbe0_with_vibrations": 5.903}, "cations": {"B": {"anions_around": 2.917, "median_bond_angstrom": 1.399}, "Hf": {"anions_around": 6.25, "median_bond_angstrom": 2.119}}, "largest_force_left_ev_angstrom": 0.04, "structure_from_learned_potential": {"lattice_angstrom": [[11.162, 0.0, 0.0], [0.0, 11.162, 0.0], [0.0, 0.0, 11.162]], "sites_fractional": [["O", 0.4521, 0.2453, 0.5794], ["Hf", 0.9296, 0.2035, 0.5265], ["O", 0.1291, 0.8472, 0.6765], ["N", 0.6863, 0.4266, 0.6831], ["O", 0.0014, 0.2459, 0.3603], ["Hf", 0.3862, 0.1328, 0.4351], ["Hf", 0.3212, 0.6713, 0.036], ["Hf", 0.7666, 0.4928, 0.5266], ["Hf", 0.3387, 0.0291, 0.0197], ["O", 0.9432, 0.4409, 0.7965], ["Hf", 0.6081, 0.0278, 0.14], ["O", 0.0142, 0.1877, 0.1468], ["N", 0.0874, 0.6131, 0.7271], ["O", 0.8201, 0.094, 0.4133], ["O", 0.1111, 0.5297, 0.4575], ["O", 0.1921, 0.4406, 0.907], ["B", 0.6711, 0.9498, 0.7021], ["O", 0.9182, 0.4864, 0.0165], ["O", 0.3386, 0.6424, 0.6186], ["O", 0.8534, 0.6722, 0.8216], ["B", 0.4472, 0.6167, 0.6608], ["B", 0.51, 0.7267, 0.8205], ["Hf", 0.0097, 0.0554, 0.019], ["O", 0.9204, 0.8564, 0.5479], ["O", 0.4743, 0.495, 0.6793], ["O", 0.2542, 0.7982, 0.1458], ["O", 0.4926, 0.1342, 0.0445], ["Hf", 0.9523, 0.7403, 0.6762], ["N", 0.6752, 0.8648, 0.6005], ["O", 0.4327, 0.722, 0.3404], ["Hf", 0.6407, 0.2446, 0.6375], ["B", 0.5829, 0.4723, 0.7437], ["O", 0.8902, 0.8662, 0.3079], ["O", 0.1655, 0.9713, 0.9895], ["O", 0.5539, 0.482, 0.2027], ["Hf", 0.0611, 0.5529, 0.9171], ["N", 0.6689, 0.8464, 0.0855], ["B", 0.0382, 0.553, 0.3748], ["N", 0.5373, 0.7067, 0.6969], ["O", 0.6791, 0.1835, 0.2065], ["B", 0.7649, 0.0352, 0.8867], ["O", 0.8043, 0.3657, 0.2042], ["O", 0.6615, 0.906, 0.2926], ["O", 0.6927, 0.3001, 0.472], ["Hf", 0.4158, 0.0958, 0.7489], ["Hf", 0.1666, 0.9586, 0.5361], ["B", 0.223, 0.488, 0.1375], ["B", 0.9235, 0.9403, 0.2212], ["N", 0.3475, 0.515, 0.1306], ["O", 0.9661, 0.5744, 0.2915], ["O", 0.9127, 0.3907, 0.5207], ["Hf", 0.9189, 0.2559, 0.8112], ["O", 0.6451, 0.6632, 0.513], ["Hf", 0.8645, 0.1994, 0.2431], ["Hf", 0.8278, 0.5534, 0.167], ["O", 0.2709, 0.3018, 0.4055], ["O", 0.2229, 0.4099, 0.6357], ["O", 0.0389, 0.942, 0.1781], ["O", 0.5937, 0.7673, 0.9023], ["O", 0.7645, 0.3174, 0.9116], ["O", 0.0374, 0.0694, 0.5361], ["O", 0.3086, 0.0528, 0.6083], ["O", 0.5921, 0.496, 0.8613], ["Hf", 0.053, 0.4552, 0.6297], ["B", 0.6827, 0.8138, 0.2135], ["O", 0.8086, 0.1901, 0.6727], ["N", 0.7447, 0.9373, 0.8075], ["O", 0.029, 0.2691, 0.6709], ["O", 0.1474, 0.5812, 0.1028], ["O", 0.2292, 0.0775, 0.3586], ["Hf", 0.5951, 0.257, 0.9602], ["O", 0.2058, 0.8432, 0.4125], ["B", 0.4602, 0.4535, 0.1252], ["Hf", 0.5648, 0.613, 0.3499], ["O", 0.7237, 0.5036, 0.3537], ["O", 0.8765, 0.0935, 0.8921], ["Hf", 0.3448, 0.8661, 0.305], ["O", 0.8504, 0.0245, 0.1606], ["O", 0.0626, 0.2114, 0.9196], ["O", 0.4866, 0.7217, 0.083], ["O", 0.7043, 0.6985, 0.2475], ["Hf", 0.7897, 0.9198, 0.4474], ["O", 0.2506, 0.1624, 0.1174], ["O", 0.9241, 0.7094, 0.0878], ["Hf", 0.7784, 0.4994, 0.8818], ["O", 0.1784, 0.3748, 0.1567], ["Hf", 0.6225, 0.3368, 0.3066], ["O", 0.4817, 0.3659, 0.0443], ["O", 0.8942, 0.6061, 0.5813], ["O", 0.4042, 0.964, 0.861], ["O", 0.4931, 0.467, 0.4279], ["O", 0.5943, 0.0545, 0.6811], ["Hf", 0.2125, 0.2819, 0.9806], ["Hf", 0.8034, 0.7845, 0.9562], ["Hf", 0.0838, 0.7979, 0.0678], ["B", 0.5761, 0.774, 0.0266], ["O", 0.4356, 0.9565, 0.1577], ["B", 0.6222, 0.75, 0.6045], ["O", 0.684, 0.0813, 0.969], ["O", 0.9517, 0.8863, 0.959], ["O", 0.3949, 0.6972, 0.859], ["O", 0.7313, 0.6093, 0.019], ["O", 0.445, 0.9738, 0.4062], ["Hf", 0.2288, 0.7192, 0.749], ["Hf", 0.1626, 0.2242, 0.2736], ["O", 0.3148, 0.1776, 0.8806], ["N", 0.166, 0.7151, 0.9245], ["Hf", 0.3583, 0.3966, 0.5301], ["O", 0.4877, 0.2256, 0.3262], ["O", 0.5355, 0.242, 0.7971]]}, "structure_after_r2scan": {"lattice_angstrom": [[11.005, -0.184, 0.034], [-0.184, 11.501, 0.189], [0.034, 0.189, 10.814]], "sites_fractional": [["O", 0.4567, 0.2341, 0.5773], ["Hf", 0.9499, 0.2217, 0.5285], ["O", 0.1333, 0.8522, 0.7097], ["N", 0.687, 0.4277, 0.6733], ["O", 0.0035, 0.2507, 0.3494], ["Hf", 0.3797, 0.1328, 0.4187], ["Hf", 0.3195, 0.6602, 0.0673], ["Hf", 0.7702, 0.4954, 0.5112], ["Hf", 0.3341, 0.0189, 0.9894], ["O", 0.9359, 0.4474, 0.8016], ["Hf", 0.5791, 0.021, 0.1669], ["O", 0.0019, 0.1947, 0.1328], ["N", 0.0853, 0.6195, 0.7373], ["O", 0.8273, 0.1039, 0.4316], ["O", 0.1165, 0.5702, 0.4682], ["O", 0.1754, 0.4258, 0.8861], ["B", 0.6784, 0.9467, 0.71], ["O", 0.9107, 0.4925, 0.0272], ["O", 0.3389, 0.6555, 0.6417], ["O", 0.8405, 0.681, 0.8252], ["B", 0.4482, 0.6176, 0.6704], ["B", 0.5097, 0.7228, 0.8432], ["Hf", 0.0213, 0.0593, 0.0131], ["O", 0.9511, 0.8827, 0.5688], ["O", 0.4771, 0.4999, 0.6654], ["O", 0.2337, 0.772, 0.1788], ["O", 0.4713, 0.1329, 0.0658], ["Hf", 0.951, 0.7357, 0.6817], ["N", 0.6915, 0.8551, 0.616], ["O", 0.4377, 0.772, 0.3665], ["Hf", 0.6504, 0.2473, 0.6324], ["B", 0.5821, 0.4704, 0.7348], ["O", 0.9136, 0.8801, 0.3319], ["O", 0.1665, 0.9454, 0.9723], ["O", 0.5666, 0.3896, 0.1083], ["Hf", 0.0631, 0.5426, 0.9301], ["N", 0.6649, 0.8516, 0.1068], ["B", 0.0348, 0.58, 0.3889], ["N", 0.5423, 0.7012, 0.718], ["O", 0.6682, 0.1783, 0.2171], ["B", 0.7543, 0.042, 0.9033], ["O", 0.808, 0.3655, 0.2145], ["O", 0.6803, 0.9105, 0.3172], ["O", 0.7004, 0.3151, 0.463], ["Hf", 0.4293, 0.0854, 0.7222], ["Hf", 0.1398, 0.9509, 0.5541], ["B", 0.2432, 0.4563, 0.1298], ["B", 0.9385, 0.9503, 0.2332], ["N", 0.3678, 0.4919, 0.1187], ["O", 0.9521, 0.5863, 0.3099], ["O", 0.9258, 0.4095, 0.5172], ["Hf", 0.9174, 0.2648, 0.821], ["O", 0.6354, 0.6656, 0.5208], ["Hf", 0.858, 0.1982, 0.2439], ["Hf", 0.8221, 0.5623, 0.1746], ["O", 0.2565, 0.2753, 0.3972], ["O", 0.2373, 0.4194, 0.6039], ["O", 0.0536, 0.9518, 0.1805], ["O", 0.5873, 0.7676, 0.9302], ["O", 0.7606, 0.3207, 0.9225], ["O", 0.0679, 0.1014, 0.5355], ["O", 0.3196, 0.0353, 0.5799], ["O", 0.5868, 0.4848, 0.8583], ["Hf", 0.0701, 0.4659, 0.6342], ["B", 0.6972, 0.8247, 0.2343], ["O", 0.8193, 0.2016, 0.6744], ["N", 0.7376, 0.9426, 0.8266], ["O", 0.0376, 0.2903, 0.6766], ["O", 0.1605, 0.5417, 0.1173], ["O", 0.2426, 0.0632, 0.3175], ["Hf", 0.5871, 0.2498, 0.9711], ["O", 0.1968, 0.8538, 0.427], ["B", 0.4492, 0.4123, 0.0686], ["Hf", 0.5516, 0.6492, 0.3544], ["O", 0.6926, 0.5121, 0.3327], ["O", 0.8665, 0.1026, 0.9062], ["Hf", 0.3233, 0.8824, 0.2987], ["O", 0.8601, 0.0252, 0.1739], ["O", 0.0692, 0.2015, 0.8983], ["O", 0.497, 0.6997, 0.1292], ["O", 0.7191, 0.7128, 0.2694], ["Hf", 0.8037, 0.9332, 0.4648], ["O", 0.2133, 0.1343, 0.0761], ["O", 0.9187, 0.714, 0.0956], ["Hf", 0.7726, 0.4997, 0.8884], ["O", 0.2079, 0.341, 0.1347], ["Hf", 0.6276, 0.3428, 0.2868], ["O", 0.4145, 0.3392, 0.9755], ["O", 0.8817, 0.6251, 0.5711], ["O", 0.4082, 0.9517, 0.8375], ["O", 0.4542, 0.5061, 0.3971], ["O", 0.6109, 0.0471, 0.6642], ["Hf", 0.2347, 0.2735, 0.9487], ["Hf", 0.7937, 0.792, 0.9604], ["Hf", 0.0791, 0.8049, 0.0685], ["B", 0.5741, 0.7694, 0.0605], ["O", 0.4157, 0.9231, 0.1218], ["B", 0.6275, 0.7454, 0.6204], ["O", 0.6677, 0.0822, 0.9827], ["O", 0.9442, 0.8946, 0.965], ["O", 0.3941, 0.6917, 0.887], ["O", 0.7205, 0.6078, 0.0282], ["O", 0.4712, 0.0171, 0.3279], ["Hf", 0.2326, 0.7248, 0.7701], ["Hf", 0.1551, 0.2058, 0.2516], ["O", 0.3179, 0.1567, 0.8465], ["N", 0.1673, 0.6993, 0.9504], ["Hf", 0.3696, 0.382, 0.498], ["O", 0.4752, 0.2702, 0.3462], ["O", 0.552, 0.224, 0.7959]]}, "run_times": ["r²SCAN and HSE06 on the channel's crystal in our DFT code (8 atoms): 8 s on 16 vCPUs (Intel Xeon).", "melt, quench and vibrations of the glass with PET-MAD, 6 runs (110 atoms): 1,158 to 2,225 s each on 4 vCPUs (AMD EPYC, Intel Xeon).", "r²SCAN relaxation of the glass in our DFT code, 6 runs (110 atoms): 190 to 702 s each on 16 vCPUs (AMD EPYC, Intel Xeon).", "levels of the glass in our DFT code, once with HSE06 and twice with dielectric-dependent PBE0, 6 runs (110 atoms): 440 to 835 s each on 16 vCPUs (AMD EPYC, Intel Xeon).", "melt and quench of the insulator on the channel with PET-MAD, 10 runs (282 atoms): 1,174 to 3,328 s each on 16 vCPUs (AMD EPYC).", "r²SCAN relaxation of the stack in our DFT code, 10 runs (378 atoms): 289 to 834 s each on 16 vCPUs (AMD EPYC, Intel Xeon)."]}